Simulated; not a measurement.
{"formula": "Li3TaO4", "space_group": "P2/c", "property": "refractive index and optical absorption", "method": {"name": "r²SCAN by independent particles, moved to HSE06's gap, without excitons, local fields, phonons or spin–orbit coupling", "program": "dft", "known_error": "In our tests on 54 crystals with direct gaps over 1.2 eV, it missed the refractive index measured below the gap by 3% on average, while Abbe numbers were about a quarter too high, and absorption near the edge was often only half the measured."}, "notes": ["The onsets share the error of HSE06's gap. In our tests on 35 oxides of early transition metals to which it gave over 4 eV, HSE06's gap was always wider than the measured one, mostly an edge of absorption, by 1.0 eV on average.", "The remaining notes are on the crystal's structure and ground state.", "A crystal with this formula and space group has been made, but this one began from another, predicted structure, and needn't have the same arrangement of atoms.", "In a wide-gap oxide of Ti, V, Nb, Ta, Mo or W, the gap in r²SCAN is typically 0 to 15% below the measured edge of absorption, by our tests."], "structure": {"cell": {"a": 5.106, "b": 6.03, "c": 5.107, "beta": 108.66}, "sites": [["Li", "2e", 0, 0.082, 0.25], ["Li", "2e", 0, 0.6318, 0.25], ["Li", "2f", 0.5, 0.8753, 0.25], ["Ta", "2f", 0.5, 0.3444, 0.25], ["O", "4g", 0.2569, 0.1366, 0.019], ["O", "4g", 0.276, 0.3921, 0.4997]], "relaxed_in": "r²SCAN", "starting_structure": "a calculated one from the Open Quantum Materials Database"}, "values": {"refractive_index_at_long_wavelengths": 1.91, "electronic_permittivity": 3.64, "refractive_index_at_589_nm": 1.94, "refractive_index_at_589_nm_by_polarisation": {"at 3° from a": 1.92, "along b": 1.93, "nearly perpendicular to the ab plane": 1.97}, "birefringence_at_long_wavelengths": 0.052, "birefringence_at_589_nm": 0.055, "abbe_number": 43, "onset_of_direct_absorption_at_1_per_μm_eV": 6.37, "onset_above_band_gap_eV": 0.24, "onset_of_direct_absorption_at_10_per_μm_eV": 6.56, "direct_absorption_at_589_nm_per_μm": 0, "efficiency_of_an_ideal_solar_cell_0.5_μm_thick_by_direct_absorption_percent": 0.0}, "ground_state": {"method": "r²SCAN", "program": "dft", "energy_above_hull_meV_per_atom": 0, "magnetic_order": "none"}, "notes_on_the_results": {"notes": ["Every transition is moved up by 1.09 eV, which makes the least direct gap 6.18 eV, as in HSE06. The band gap in HSE06 is 6.13 eV, and without phonons nothing is absorbed between the two.", "The transition across r²SCAN's least direct gap, at Γ, is forbidden or nearly so: its Kane energy 2|p|²/m is under 0.01 eV. The first transition at that point whose mean Kane energy is 1 eV or more lies 0.99 eV higher.", "Some polarisation reaches 1 per μm at 6.29 eV, and at 6.43 eV all of them do, a spread of 0.13 eV. The first polarisation lies at 32° from a and the last at 4° from c, 72° apart.", "Up to 13 eV, the mean ε₂, smoothed, has peaks of 7.5 at 7.4 eV and 5.2 at 11.0 eV."]}, "run_times": {"this_property": ["HSE06 single point with band energies (16 atoms, 45 k-points, bands at 13 k-points): 11 s on 16 vCPUs (AMD EPYC).", "r²SCAN single point with independent-particle optics, 2 runs (16 atoms, 120 k-points): 13 s (1 k-point for the optics, 37 empty bands) and 3.2 min (48 empty bands) on 4 vCPUs (AMD EPYC).", "Together these used 17 vCPU-minutes."]}}